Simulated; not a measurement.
{"material": "amorphous Er₀.₇Zn₀.₃O₁.₃₅ on Si", "family": "amorphous insulators on silicon, germanium and other cubic channels", "design": {"channel": "Si", "host": "Er", "guest": "Zn", "share": 0.3, "nitrogen": 0}, "what": "one periodic stack of amorphous Er₀.₇Zn₀.₃O₁.₃₅ and Si(001), with two interfaces", "formula": "Er36Zn15O85Si88", "method": "A stack is periodic, with two abrupt interfaces on Si(001), and has no native oxide, interlayer, hydrogen or fixed charge. The insulator has just enough extra anions to take the electrons of the faces' cut bonds. The insulator was melted and quenched between the faces by the learned potential PET-MAD, with every mass set to 25 u, under restraints that keep the channel whole, its back bonds free of anions, the anions apart and the film unpolarised. Then r²SCAN relaxed it for up to about eight steps at one k-point, with the channel's inner planes held, and lined up the two sides by the potentials at their atoms. The insulator's edges are medians over 6 cells of the glass alone, which PET-MAD quenched and r²SCAN relaxed. They are from PBE0 with 1/ε∞ of exact exchange, in one snapshot of PET-MAD's zero-point and 300 K vibrations. The channel's edges are HSE06's at r²SCAN's lattice, with the valence edge raised as spin–orbit coupling raises r²SCAN's. The code is our DFT code, but for the channel's lattice and spin–orbit shift and the glass's ε∞, which are VASP's.", "check_against_measurements": {"summary": "This method failed its check, against internal photoemission from one group on 12 channels and photoemission from seven groups on silicon. Between channels, a change in the insulator's conduction edge over the channel's valence edge was 0.68 eV off (root mean square), where 0.5 was allowed and predicting no change gives 0.70. A change of insulator was 0.69 eV off for electrons, against 0.64, and 0.87 for holes, against 0.92. Without silica, both were about twice as far off as predicting no change. Against internal photoemission, the conduction edges of insulators other than silica lay 0.5 eV too low on silicon, on average, and 0.5 eV too high on germanium. Barriers for holes were 0.7 eV too high on average, and Al₂O₃'s and HfO₂'s on silicon 0.9 to 2.3 eV too high. Nine of the alloy channels weren't compared, SiGe among them. The channel's gap, which the barrier for electrons subtracts, is unchecked, as are the density, the permittivity and the bonds.", "properties": {}}, "known_limit": "Where our DFT code holds a lanthanide's 4f shell in the core, it uses pslibrary's PAW files with an added f projector. That projector was set by agreement with VASP, so a repeat in VASP isn't wholly independent.", "caveats": ["The potential feels no long-range field, and it sets where the ions near the interface end up, and so the interface's dipole. Melting eight pairs again in r²SCAN moved their mean barriers by up to 0.7 eV, and the standard errors leave that out.", "A stack has a gap if r²SCAN gives it over 0.3 eV at its one k-point. The others are averaged in, and the mean is unsound if they are the majority.", "The learned potential treated Er as Y. DFT has Er with its 4f shell in the core, so the edges leave out any 4f levels.", "By our own rule, a cell is partly crystallised if its cations' strongest Bragg peak is over half a perfect crystal's. Glassy ones have 0.15 to 0.4 of it, and some lie between.", "The hybrid's gaps of these glasses can miss those of real films by about 2 eV either way. Silica's is 9.9 eV against a measured 8.9 (Afanas'ev and Stesmans, 2000)."], "this_stack": {"electron_barrier_ev": 0.658, "hole_barrier_ev": 3.074, "r2scan_gap_at_one_k_point_ev": 1.002}, "mean_of_all_stacks": {"electron_barrier_ev": 0.82, "hole_barrier_ev": 2.91, "percent_with_a_gap": 100.0}, "partly_crystallised": false, "strongest_bragg_peak_of_the_cations": 0.356, "mean_atom_of_the_channel_faces": {"bonds_to_insulator_anions": 2.0, "bonds_to_insulator_cations": 0.062, "bonds_along_the_face": 0.0, "share_with_under_four_bonds": 0.0}, "largest_force_left_ev_angstrom": 0.145, "quench_ps": 14.1, "structure_from_learned_potential": {"lattice_angstrom": [[10.88, 0.0, 0.0], [0.0, 10.88, 0.0], [0.0, 0.0, 32.354]], "sites_fractional": [["Si", 0.9723, 0.9749, 0.4226], ["Si", 0.2605, 0.2704, 0.4159], ["Si", 0.0172, 0.5272, 0.4194], ["Si", 0.2322, 0.7264, 0.4322], ["Si", 0.512, 0.0341, 0.424], ["Si", 0.732, 0.2299, 0.4234], ["Si", 0.4751, 0.4657, 0.4257], ["Si", 0.767, 0.7622, 0.4137], ["Si", 0.1226, 0.3842, 0.3768], ["Si", 0.3758, 0.1295, 0.3772], ["Si", 0.1296, 0.8713, 0.3846], ["Si", 0.3742, 0.6236, 0.3855], ["Si", 0.6242, 0.3729, 0.3808], ["Si", 0.872, 0.122, 0.38], ["Si", 0.6165, 0.8816, 0.3812], ["Si", 0.8818, 0.6281, 0.374], ["Si", 0.9986, 0.2494, 0.3375], ["Si", 0.2483, 0.9978, 0.3385], ["Si", 0.0084, 0.7566, 0.336], ["Si", 0.2543, 0.5058, 0.3371], ["Si", 0.5025, 0.2522, 0.3358], ["Si", 0.7465, 0.9994, 0.337], ["Si", 0.4967, 0.7482, 0.3396], ["Si", 0.7486, 0.4984, 0.337], ["Si", 0.125, 0.125, 0.2942], ["Si", 0.375, 0.375, 0.2942], ["Si", 0.125, 0.625, 0.2942], ["Si", 0.375, 0.875, 0.2942], ["Si", 0.625, 0.125, 0.2942], ["Si", 0.875, 0.375, 0.2942], ["Si", 0.625, 0.625, 0.2942], ["Si", 0.875, 0.875, 0.2942], ["Si", 0.0, 0.0, 0.2522], ["Si", 0.25, 0.25, 0.2522], ["Si", 0.0, 0.5, 0.2522], ["Si", 0.25, 0.75, 0.2522], ["Si", 0.5, 0.0, 0.2522], ["Si", 0.75, 0.25, 0.2522], ["Si", 0.5, 0.5, 0.2522], ["Si", 0.75, 0.75, 0.2522], ["Si", 0.125, 0.375, 0.2102], ["Si", 0.375, 0.125, 0.2102], ["Si", 0.125, 0.875, 0.2102], ["Si", 0.375, 0.625, 0.2102], ["Si", 0.625, 0.375, 0.2102], ["Si", 0.875, 0.125, 0.2102], ["Si", 0.625, 0.875, 0.2102], ["Si", 0.875, 0.625, 0.2102], ["Si", 0.0, 0.25, 0.1681], ["Si", 0.25, 0.0, 0.1681], ["Si", 0.0, 0.75, 0.1681], ["Si", 0.25, 0.5, 0.1681], ["Si", 0.5, 0.25, 0.1681], ["Si", 0.75, 0.0, 0.1681], ["Si", 0.5, 0.75, 0.1681], ["Si", 0.75, 0.5, 0.1681], ["Si", 0.125, 0.125, 0.1261], ["Si", 0.375, 0.375, 0.1261], ["Si", 0.125, 0.625, 0.1261], ["Si", 0.375, 0.875, 0.1261], ["Si", 0.625, 0.125, 0.1261], ["Si", 0.875, 0.375, 0.1261], ["Si", 0.625, 0.625, 0.1261], ["Si", 0.875, 0.875, 0.1261], ["Si", 0.0017, 0.9967, 0.0815], ["Si", 0.2592, 0.2452, 0.0842], ["Si", 0.9965, 0.5001, 0.0855], ["Si", 0.2471, 0.7571, 0.083], ["Si", 0.5013, 0.0, 0.0829], ["Si", 0.7506, 0.2529, 0.0824], ["Si", 0.5018, 0.4978, 0.0837], ["Si", 0.7539, 0.7509, 0.0837], ["Si", 0.1278, 0.3744, 0.0483], ["Si", 0.3836, 0.1253, 0.0378], ["Si", 0.1292, 0.8762, 0.0347], ["Si", 0.3802, 0.6333, 0.0443], ["Si", 0.6285, 0.3807, 0.0364], ["Si", 0.8813, 0.1324, 0.041], ["Si", 0.6376, 0.884, 0.042], ["Si", 0.8813, 0.6267, 0.0412], ["Si", 0.0293, 0.2437, 0.002], ["Si", 0.2349, 0.0318, 0.9938], ["Si", 0.0306, 0.7121, 0.9961], ["Si", 0.2362, 0.5123, 0.0089], ["Si", 0.5371, 0.2131, 0.9916], ["Si", 0.7536, 0.0175, 0.9974], ["Si", 0.5225, 0.7461, 0.0031], ["Si", 0.7393, 0.5354, 0.9954], ["Er", 0.9603, 0.7778, 0.6099], ["Er", 0.8157, 0.0461, 0.5742], ["Er", 0.9205, 0.8698, 0.9075], ["O", 0.6425, 0.8617, 0.8043], ["Er", 0.4639, 0.1511, 0.6029], ["O", 0.4255, 0.7494, 0.7525], ["O", 0.986, 0.4053, 0.5403], ["O", 0.722, 0.9562, 0.7197], ["O", 0.4241, 0.2228, 0.684], ["O", 0.9747, 0.6683, 0.8606], ["O", 0.6481, 0.5804, 0.8596], ["O", 0.8881, 0.3211, 0.6205], ["O", 0.4869, 0.7028, 0.5888], ["Er", 0.8701, 0.2675, 0.825], ["Er", 0.9893, 0.4247, 0.6725], ["Er", 0.2818, 0.3398, 0.6523], ["Er", 0.299, 0.0208, 0.8836], ["O", 0.1201, 0.6243, 0.4377], ["O", 0.4413, 0.3674, 0.6042], ["O", 0.7813, 0.4972, 0.9493], ["Zn", 0.0976, 0.8675, 0.7172], ["O", 0.6577, 0.4396, 0.6607], ["Er", 0.6524, 0.429, 0.7312], ["O", 0.577, 0.2568, 0.7627], ["Er", 0.552, 0.7052, 0.9078], ["O", 0.4957, 0.0316, 0.8564], ["O", 0.9932, 0.0167, 0.7293], ["O", 0.3653, 0.3639, 0.4366], ["Er", 0.7422, 0.4978, 0.4842], ["O", 0.6595, 0.4348, 0.5454], ["O", 0.6435, 0.5889, 0.7729], ["O", 0.9511, 0.1512, 0.5376], ["O", 0.4131, 0.7212, 0.8565], ["O", 0.2052, 0.9781, 0.5457], ["Er", 0.473, 0.5701, 0.8117], ["Er", 0.8734, 0.0294, 0.6728], ["Zn", 0.412, 0.2995, 0.738], ["O", 0.0062, 0.0373, 0.4665], ["O", 0.895, 0.5961, 0.63], ["Zn", 0.378, 0.058, 0.6909], ["O", 0.2504, 0.5618, 0.8001], ["Zn", 0.2235, 0.5938, 0.6119], ["Er", 0.6587, 0.4101, 0.8946], ["O", 0.0515, 0.1728, 0.8108], ["O", 0.844, 0.7403, 0.7653], ["O", 0.7748, 0.1079, 0.7954], ["O", 0.8689, 0.863, 0.4363], ["O", 0.1305, 0.4342, 0.6168], ["Er", 0.8109, 0.8047, 0.5054], ["O", 0.9969, 0.0654, 0.6165], ["O", 0.0531, 0.8674, 0.6615], ["O", 0.2805, 0.7671, 0.477], ["O", 0.2985, 0.5534, 0.5501], ["Er", 0.7034, 0.0224, 0.8553], ["Zn", 0.7648, 0.6006, 0.67], ["O", 0.946, 0.4645, 0.4575], ["O", 0.629, 0.6409, 0.9885], ["O", 0.9918, 0.4163, 0.7968], ["O", 0.6187, 0.7021, 0.6711], ["O", 0.9399, 0.8762, 0.5503], ["O", 0.6627, 0.2423, 0.8555], ["O", 0.1266, 0.1368, 0.9871], ["O", 0.1371, 0.7663, 0.7645], ["O", 0.7218, 0.687, 0.4546], ["Er", 0.4641, 0.4042, 0.5364], ["O", 0.627, 0.127, 0.4357], ["O", 0.8441, 0.5056, 0.7157], ["O", 0.6647, 0.131, 0.6134], ["O", 0.1155, 0.9154, 0.8783], ["Zn", 0.7255, 0.2736, 0.6457], ["Er", 0.1826, 0.7428, 0.8347], ["Er", 0.1358, 0.1596, 0.7463], ["Zn", 0.044, 0.993, 0.5231], ["O", 0.1895, 0.2788, 0.5317], ["O", 0.7884, 0.2875, 0.4656], ["Er", 0.4757, 0.2205, 0.8258], ["Zn", 0.488, 0.4562, 0.9806], ["Zn", 0.3092, 0.8776, 0.7628], ["O", 0.2901, 0.0024, 0.9495], ["O", 0.444, 0.0116, 0.4684], ["O", 0.1872, 0.2049, 0.4535], ["O", 0.4996, 0.2785, 0.9482], ["Er", 0.778, 0.7128, 0.8324], ["O", 0.2503, 0.9991, 0.7249], ["O", 0.888, 0.9077, 0.8372], ["O", 0.8203, 0.6282, 0.5324], ["O", 0.2954, 0.2532, 0.7795], ["O", 0.468, 0.7953, 0.9606], ["O", 0.4442, 0.4747, 0.7394], ["O", 0.8327, 0.9627, 0.9603], ["Er", 0.0595, 0.2439, 0.5879], ["O", 0.1318, 0.5999, 0.9863], ["O", 0.453, 0.9508, 0.565], ["Er", 0.5723, 0.8596, 0.6176], ["Zn", 0.9156, 0.2352, 0.9177], ["O", 0.4464, 0.4052, 0.8487], ["Er", 0.3283, 0.7732, 0.5452], ["O", 0.5352, 0.4879, 0.4713], ["Er", 0.508, 0.5497, 0.632], ["O", 0.976, 0.7212, 0.9494], ["Er", 0.9796, 0.5882, 0.7603], ["O", 0.2504, 0.1668, 0.6149], ["Er", 0.6296, 0.769, 0.7395], ["Er", 0.8605, 0.9396, 0.7718], ["O", 0.7892, 0.8933, 0.6233], ["Er", 0.1932, 0.9706, 0.6172], ["O", 0.8697, 0.382, 0.8821], ["Er", 0.9987, 0.2705, 0.4858], ["O", 0.1019, 0.5533, 0.7103], ["O", 0.3297, 0.5512, 0.6607], ["O", 0.7186, 0.8235, 0.8892], ["O", 0.791, 0.2094, 0.698], ["O", 0.1241, 0.2833, 0.6941], ["Er", 0.3393, 0.3801, 0.9088], ["O", 0.889, 0.1082, 0.8815], ["O", 0.9855, 0.3187, 0.9609], ["Zn", 0.5449, 0.0219, 0.5189], ["O", 0.1808, 0.76, 0.5946], ["Zn", 0.1565, 0.4568, 0.5425], ["Zn", 0.6898, 0.1317, 0.7407], ["Zn", 0.4761, 0.8701, 0.8267], ["Er", 0.1795, 0.3755, 0.8227], ["Er", 0.9859, 0.5267, 0.9108], ["O", 0.4143, 0.9649, 0.6442], ["O", 0.5002, 0.5148, 0.9252], ["O", 0.3079, 0.4306, 0.9749], ["Er", 0.8347, 0.474, 0.5775], ["O", 0.1627, 0.4569, 0.8859], ["O", 0.2953, 0.9124, 0.8202], ["O", 0.7003, 0.9527, 0.5286], ["O", 0.4625, 0.1983, 0.5347], ["Zn", 0.0276, 0.0339, 0.8454], ["Er", 0.2929, 0.1223, 0.5077], ["O", 0.2961, 0.2148, 0.8698], ["O", 0.6464, 0.1151, 0.9805], ["Er", 0.2882, 0.6027, 0.7293]]}, "structure_after_r2scan": {"lattice_angstrom": [[10.88, 0.0, 0.0], [0.0, 10.88, 0.0], [0.0, 0.0, 32.354]], "sites_fractional": [["Si", 0.9686, 0.9737, 0.4233], ["Si", 0.2573, 0.2712, 0.4161], ["Si", 0.0145, 0.5232, 0.42], ["Si", 0.2284, 0.7232, 0.4327], ["Si", 0.5079, 0.0347, 0.4229], ["Si", 0.7277, 0.2282, 0.4232], ["Si", 0.4739, 0.4636, 0.4259], ["Si", 0.7663, 0.7592, 0.4146], ["Si", 0.1204, 0.3835, 0.3767], ["Si", 0.3718, 0.1301, 0.3769], ["Si", 0.1271, 0.8704, 0.3859], ["Si", 0.3727, 0.6224, 0.3866], ["Si", 0.6222, 0.3721, 0.3808], ["Si", 0.8697, 0.1205, 0.3805], ["Si", 0.6148, 0.8791, 0.3822], ["Si", 0.8804, 0.6267, 0.3744], ["Si", 0.9971, 0.2478, 0.3375], ["Si", 0.2463, 0.996, 0.3385], ["Si", 0.0075, 0.7555, 0.3362], ["Si", 0.2535, 0.505, 0.3372], ["Si", 0.501, 0.2511, 0.3356], ["Si", 0.7449, 0.9977, 0.3372], ["Si", 0.4954, 0.7468, 0.3397], ["Si", 0.7477, 0.4976, 0.3369], ["Si", 0.125, 0.125, 0.2942], ["Si", 0.375, 0.375, 0.2942], ["Si", 0.125, 0.625, 0.2942], ["Si", 0.375, 0.875, 0.2942], ["Si", 0.625, 0.125, 0.2942], ["Si", 0.875, 0.375, 0.2942], ["Si", 0.625, 0.625, 0.2942], ["Si", 0.875, 0.875, 0.2942], ["Si", 0.0, 0.0, 0.2522], ["Si", 0.25, 0.25, 0.2522], ["Si", 0.0, 0.5, 0.2522], ["Si", 0.25, 0.75, 0.2522], ["Si", 0.5, 0.0, 0.2522], ["Si", 0.75, 0.25, 0.2522], ["Si", 0.5, 0.5, 0.2522], ["Si", 0.75, 0.75, 0.2522], ["Si", 0.125, 0.375, 0.2102], ["Si", 0.375, 0.125, 0.2102], ["Si", 0.125, 0.875, 0.2102], ["Si", 0.375, 0.625, 0.2102], ["Si", 0.625, 0.375, 0.2102], ["Si", 0.875, 0.125, 0.2102], ["Si", 0.625, 0.875, 0.2102], ["Si", 0.875, 0.625, 0.2102], ["Si", 0.0, 0.25, 0.1681], ["Si", 0.25, 0.0, 0.1681], ["Si", 0.0, 0.75, 0.1681], ["Si", 0.25, 0.5, 0.1681], ["Si", 0.5, 0.25, 0.1681], ["Si", 0.75, 0.0, 0.1681], ["Si", 0.5, 0.75, 0.1681], ["Si", 0.75, 0.5, 0.1681], ["Si", 0.125, 0.125, 0.1261], ["Si", 0.375, 0.375, 0.1261], ["Si", 0.125, 0.625, 0.1261], ["Si", 0.375, 0.875, 0.1261], ["Si", 0.625, 0.125, 0.1261], ["Si", 0.875, 0.375, 0.1261], ["Si", 0.625, 0.625, 0.1261], ["Si", 0.875, 0.875, 0.1261], ["Si", 0.0014, 0.9958, 0.0814], ["Si", 0.2582, 0.2453, 0.0839], ["Si", 0.9975, 0.4989, 0.085], ["Si", 0.2477, 0.7555, 0.0823], ["Si", 0.5026, 0.9969, 0.083], ["Si", 0.7508, 0.2516, 0.082], ["Si", 0.5008, 0.4982, 0.0831], ["Si", 0.7535, 0.7494, 0.083], ["Si", 0.128, 0.3739, 0.0467], ["Si", 0.3789, 0.1177, 0.0386], ["Si", 0.1249, 0.8727, 0.034], ["Si", 0.3795, 0.6313, 0.0427], ["Si", 0.6243, 0.3783, 0.0357], ["Si", 0.8802, 0.1296, 0.0405], ["Si", 0.635, 0.8793, 0.0405], ["Si", 0.8784, 0.6221, 0.0401], ["Si", 0.0286, 0.2402, 0.0015], ["Si", 0.2316, 0.0255, 0.9933], ["Si", 0.0241, 0.7092, 0.9946], ["Si", 0.2343, 0.5128, 0.0066], ["Si", 0.5257, 0.2057, 0.9929], ["Si", 0.7502, 0.016, 0.9969], ["Si", 0.5224, 0.7406, 0.0004], ["Si", 0.7372, 0.5301, 0.9942], ["Er", 0.9427, 0.7734, 0.6109], ["Er", 0.7974, 0.0357, 0.5741], ["Er", 0.9081, 0.8647, 0.9069], ["O", 0.6383, 0.8564, 0.8026], ["Er", 0.4452, 0.147, 0.5999], ["O", 0.4111, 0.7435, 0.7499], ["O", 0.9666, 0.3966, 0.5411], ["O", 0.708, 0.9447, 0.7195], ["O", 0.401, 0.2159, 0.6831], ["O", 0.9662, 0.6602, 0.8585], ["O", 0.6544, 0.5663, 0.8577], ["O", 0.8723, 0.32, 0.6215], ["O", 0.4666, 0.6976, 0.5902], ["Er", 0.8658, 0.2602, 0.8239], ["Er", 0.9781, 0.4216, 0.6715], ["Er", 0.2652, 0.3318, 0.6508], ["Er", 0.2922, 0.0079, 0.8831], ["O", 0.1156, 0.6218, 0.4386], ["O", 0.4263, 0.3649, 0.6044], ["O", 0.7817, 0.4905, 0.9479], ["Zn", 0.0824, 0.8684, 0.7167], ["O", 0.6358, 0.4329, 0.6616], ["Er", 0.6293, 0.4253, 0.7306], ["O", 0.5614, 0.2526, 0.762], ["Er", 0.5579, 0.6888, 0.9074], ["O", 0.4885, 0.0259, 0.8536], ["O", 0.9752, 0.014, 0.7293], ["O", 0.3626, 0.3637, 0.4368], ["Er", 0.7381, 0.4903, 0.4849], ["O", 0.6509, 0.4299, 0.5456], ["O", 0.6244, 0.5833, 0.7708], ["O", 0.928, 0.1445, 0.5381], ["O", 0.4326, 0.7101, 0.8564], ["O", 0.1917, 0.9755, 0.5463], ["Er", 0.4592, 0.5662, 0.8111], ["Er", 0.8572, 0.0191, 0.6727], ["Zn", 0.3945, 0.2915, 0.7373], ["O", 0.0034, 0.0395, 0.4669], ["O", 0.8798, 0.5923, 0.6299], ["Zn", 0.3577, 0.0496, 0.6889], ["O", 0.2388, 0.5644, 0.7993], ["Zn", 0.2066, 0.5878, 0.6117], ["Er", 0.6678, 0.4047, 0.8935], ["O", 0.0391, 0.166, 0.8092], ["O", 0.8315, 0.7312, 0.7648], ["O", 0.7643, 0.1028, 0.7945], ["O", 0.8665, 0.8608, 0.4383], ["O", 0.1135, 0.4255, 0.6162], ["Er", 0.8087, 0.7934, 0.506], ["O", 0.9765, 0.0608, 0.6161], ["O", 0.0343, 0.8665, 0.6608], ["O", 0.2746, 0.7617, 0.4786], ["O", 0.2818, 0.5473, 0.5509], ["Er", 0.6943, 0.0193, 0.8528], ["Zn", 0.7473, 0.5889, 0.6695], ["O", 0.9446, 0.4573, 0.4581], ["O", 0.6316, 0.6386, 0.985], ["O", 0.9863, 0.4095, 0.7955], ["O", 0.6017, 0.6944, 0.6711], ["O", 0.9283, 0.8707, 0.5518], ["O", 0.649, 0.2401, 0.8547], ["O", 0.1268, 0.1345, 0.9866], ["O", 0.1191, 0.7651, 0.764], ["O", 0.7237, 0.6793, 0.4552], ["Er", 0.4574, 0.4036, 0.5371], ["O", 0.6223, 0.1259, 0.4362], ["O", 0.8288, 0.4923, 0.7153], ["O", 0.6442, 0.1279, 0.6092], ["O", 0.1028, 0.9097, 0.8769], ["Zn", 0.7082, 0.2669, 0.6443], ["Er", 0.1499, 0.742, 0.8311], ["Er", 0.1203, 0.1568, 0.7461], ["Zn", 0.0282, 0.9911, 0.5241], ["O", 0.1603, 0.2644, 0.5319], ["O", 0.782, 0.2866, 0.4658], ["Er", 0.4629, 0.2162, 0.8259], ["Zn", 0.4844, 0.4402, 0.9778], ["Zn", 0.295, 0.8709, 0.7636], ["O", 0.2823, 0.9937, 0.9482], ["O", 0.4346, 0.0122, 0.4671], ["O", 0.1834, 0.2078, 0.4541], ["O", 0.4759, 0.2608, 0.9495], ["Er", 0.7704, 0.7098, 0.8314], ["O", 0.235, 0.996, 0.7265], ["O", 0.8787, 0.9003, 0.8354], ["O", 0.8133, 0.6203, 0.5331], ["O", 0.2781, 0.2467, 0.7791], ["O", 0.4687, 0.7852, 0.957], ["O", 0.425, 0.4686, 0.7382], ["O", 0.8255, 0.9652, 0.9577], ["Er", 0.0355, 0.2371, 0.5876], ["O", 0.1283, 0.6003, 0.9847], ["O", 0.4415, 0.9435, 0.5637], ["Er", 0.5523, 0.8551, 0.6163], ["Zn", 0.9135, 0.225, 0.9168], ["O", 0.4137, 0.4012, 0.844], ["Er", 0.3087, 0.7645, 0.5463], ["O", 0.534, 0.4838, 0.472], ["Er", 0.4879, 0.5451, 0.6334], ["O", 0.9687, 0.7177, 0.9475], ["Er", 0.9601, 0.576, 0.7583], ["O", 0.2307, 0.1618, 0.6145], ["Er", 0.6149, 0.7619, 0.7389], ["Er", 0.8429, 0.931, 0.7705], ["O", 0.7723, 0.8886, 0.6235], ["Er", 0.1699, 0.9688, 0.6151], ["O", 0.8708, 0.3731, 0.8803], ["Er", 0.9891, 0.2642, 0.4869], ["O", 0.0862, 0.5501, 0.7102], ["O", 0.3109, 0.5443, 0.6608], ["O", 0.7153, 0.8152, 0.8877], ["O", 0.7723, 0.1916, 0.6946], ["O", 0.1087, 0.2808, 0.6938], ["Er", 0.3333, 0.3678, 0.9069], ["O", 0.876, 0.1053, 0.8786], ["O", 0.9815, 0.311, 0.9597], ["Zn", 0.5322, 0.9822, 0.5148], ["O", 0.1617, 0.7554, 0.5945], ["Zn", 0.1422, 0.4441, 0.5439], ["Zn", 0.6765, 0.1268, 0.7402], ["Zn", 0.4714, 0.8616, 0.8273], ["Er", 0.1755, 0.3796, 0.8213], ["Er", 0.9817, 0.5193, 0.9091], ["O", 0.3951, 0.9607, 0.6414], ["O", 0.5057, 0.4957, 0.9221], ["O", 0.3033, 0.4372, 0.9704], ["Er", 0.8217, 0.4698, 0.5779], ["O", 0.1542, 0.4438, 0.8851], ["O", 0.287, 0.8929, 0.8221], ["O", 0.6888, 0.9298, 0.53], ["O", 0.4327, 0.2068, 0.5355], ["Zn", 0.0157, 0.0269, 0.8437], ["Er", 0.2788, 0.1192, 0.5072], ["O", 0.2958, 0.1999, 0.8705], ["O", 0.641, 0.1147, 0.9817], ["Er", 0.2737, 0.5972, 0.7291]]}, "definitions": "The barrier for holes is the channel's valence edge less the insulator's, and that for electrons is the insulator's conduction edge less the channel's. By our own rule, the glass's valence edge passes over one filled level for every 20 anions, which in oxides usually puts it 0.2 to 0.7 eV under the highest, and with nitrogen can put it further. Its conduction edge passes over up to as many empty levels that are spread over fewer than ten atoms.", "run_times": ["r²SCAN and HSE06 on the channel's crystal in our DFT code (8 atoms): 26 s on 16 vCPUs (Intel Xeon).", "melt, quench and vibrations of the glass with PET-MAD, 6 runs (108 atoms): 1,760 to 2,204 s each on 4 vCPUs (AMD EPYC).", "r²SCAN relaxation of the glass in our DFT code, 6 runs (108 atoms): 135 to 1,040 s each on 16 vCPUs (AMD EPYC, Intel Xeon).", "levels of the glass in our DFT code, once with HSE06 and twice with dielectric-dependent PBE0, 6 runs (108 atoms): 291 to 541 s each on 16 vCPUs (AMD EPYC, Intel Xeon).", "melt and quench of the insulator on the channel with PET-MAD, 10 runs (224 atoms): 713 to 1,513 s each on 16 vCPUs (AMD EPYC, Intel Xeon).", "r²SCAN relaxation of the stack in our DFT code, 10 runs (224 atoms): 163 to 412 s each on 16 vCPUs (AMD EPYC, Intel Xeon)."]}